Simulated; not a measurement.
{"formula": "NaCaAlF6", "space_group": "P321", "property": "second-order optical susceptibility", "method": {"name": "r²SCAN perturbation theory to third order, for the electrons at low frequency with the ions held", "program": "The DFT code, with our own scripts for the figures over directions", "known_error": "In our tests on 17 crystals with gaps over 1.5 eV in r²SCAN, a main entry was typically 15% from the one measured with infrared light and at worst 3 times it, in NaNO₂, and small entries were far rougher."}, "notes": ["The response has local fields but no excitons, and keeps r²SCAN's own gap, which is about 8.2 eV on its k-mesh, though a mesh can miss the band edges.", "d is half of χ⁽²⁾, in Voigt's notation with x along a and z along c. Symmetry, and Kleinman's at low frequency, gives the entries that aren't listed, and all change sign in the inverted crystal.", "A powder's d is Kurtz and Perry's root mean square over orientations, which ignores phase matching. The largest d is a size, without its sign.", "Miller's ratio is the powder's d over the cube of the mean linear susceptibility.", "The remaining notes are on the crystal's structure and ground state.", "The gap of a halide in r²SCAN is typically 25 to 35% too narrow, by our tests."], "structure": {"cell": {"a": 8.913, "c": 5.055}, "sites": [["Na", "3e", 0.2877, 0, 0], ["Ca", "3f", 0.6284, 0, 0.5], ["Al", "1b", 0, 0, 0.5], ["Al", "2d", "1/3", "2/3", -0.0004], ["F", "6g", 0.0852, 0.8913, 0.2992], ["F", "6g", 0.1428, 0.5542, 0.2076], ["F", "6g", 0.2248, 0.7492, 0.7919]], "relaxed_in": "r²SCAN", "starting_structure": "a measured one from the Crystallography Open Database"}, "values": {"powder_d_pm_per_V": 0.18, "largest_d_with_pump_and_harmonic_polarised_alike_pm_per_V": 0.26, "light_polarised_for_that_d": "along a", "d_pm_per_V": {"d11": 0.26}, "refractive_indices_for_light_polarised": {"across c": 1.383, "along c": 1.382}, "miller_ratio_pm_per_V": 0.234}, "ground_state": {"method": "r²SCAN", "program": "dft", "energy_above_hull_meV_per_atom": 0, "magnetic_order": "none"}, "run_times": {"this_property": ["r²SCAN DFPT Raman tensors and χ⁽²⁾ with their ground state (27 atoms, 12 k-points, 36-point k-mesh for the density and further k-points of its own for the field's response): 79 s on 16 vCPUs (Intel Xeon)."]}}